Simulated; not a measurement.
{"formula": "La3NiIr", "space_group": "C2/m", "property": "optical response and colour of a metal", "method": {"name": "r²SCAN", "program": "dft", "known_error": "In our tests on 21 metals, its reflectance near 633 nm missed the measured one by 4 percentage points in the median, but by 19 to 28 in copper, TiN and AuAl₂, and in an earlier test by 38 in VN."}, "notes": ["The spectrum is that of independent particles, without local fields or spin–orbit coupling. The free electrons' damping isn't calculated, but taken as 0.1 eV. The transitions between bands are smeared by 0.1 eV, and their lifetimes, which would smooth peaks and dips, are left out.", "A reflectance is a flat surface's at normal incidence, and the colour is that of its mirror reflection in daylight. They and ε are means over polarisations. The film is free-standing and has that mean ε, and the sunlight is AM1.5G. The sphere is far smaller than the wavelength, and a value for a range is a mean over photon energy. The dip is the lowest clear local minimum from 390 to 750 nm, and its place is only rough.", "r²SCAN misplaces the f levels of La, so the transitions from or to them are unreliable.", "The lowest plasmon is taken as the first energy at which ε₁ rises through zero with an ε₂ under 2, or under 5 if that zero is sharp. The strongest peak of energy loss can lie far higher. Over 8 eV ε₁ often grazes zero, so the plasmon can be many eV wide, and another zero could have counted. Its energy hasn't been tested against measurement."], "values": {"unscreened_plasma_energy_of_free_electrons_eV": 2.59, "least_unscreened_plasma_energy_over_polarisations_eV": 2.34, "polarisation_of_plasmon_and_onset": "in the direction in which the crystal conducts best", "lowest_plasmon_eV": 10.3, "interband_onset_eV": null, "reflectance_percent": {"450 nm": 45, "550 nm": 51, "633 nm": 50, "650 nm": 50}, "permittivity_at_633_nm": {"ε1": 0.52, "ε2": 17}, "dip_in_reflectance": {"wavelength_nm": 440, "reflectance_percent": 45}, "interband_ε2": {"0.5 eV": 63, "0.75 eV": 46, "1 eV": 32, "1.25 eV": 26, "1.5 eV": 22, "2 eV": 17, "3 eV": 12, "5 eV": 6.1}, "colour_CIELAB": {"L*": 76, "a*": -2, "b*": 4, "C*": 5}, "sunlight_absorbed_by_an_opaque_piece_percent": 45, "daylight_through_a_10_nm_film_percent": 28, "width_of_hyperbolic_range_eV": 0.0, "absorption_of_a_small_sphere_in_water_um2_per_um3": {"400 to 700 nm": 17, "700 to 1350 nm": 6.3}, "mean_interband_ε2_from_800_to_2500_nm": 36}, "structure": {"cell": {"a": 14.397, "b": 4.308, "c": 9.794, "beta": 105.37}, "sites": [["La", "4i", 0.0428, 0, 0.3007], ["La", "4i", 0.3171, 0, 0.3757], ["La", "4i", 0.358, 0, 0.9995], ["Ni", "4i", 0.3219, 0, 0.6885], ["Ir", "4i", 0.1635, 0, 0.8103]], "relaxed_in": "r²SCAN", "starting_structure": "a calculated one from the Alexandria database"}, "ground_state": {"method": "r²SCAN", "program": "dft", "energy_above_hull_meV_per_atom": 49, "magnetic_order": "none"}, "notes_on_the_results": {"notes": ["The free electrons' plasma energy is 2.59 eV (2.9 at 7° from a, 2.5 along b and 2.3 nearly perpendicular to the ab plane). The plasmon is given for light polarised in the direction in which the crystal conducts best. That polarisation's ε₁ first rises through zero at 0.48 eV, but with an ε₂ of 59 that is too damped to count as a plasmon. The lowest zero that is sharp, or has little loss, is the plasmon at 10.30 eV.", "For light polarised in the direction in which the crystal conducts best, the ε₂ of the transitions between bands is already over 1 at 0.3 eV, the lowest energy that is looked at, so no onset is given. A clear window, in which it stays under 1 just above the plasmon, is looked for only where the plasmon lies under 5 eV.", "At 633 nm, by axis, ε is −2.1 + 24i at 23° from a, 1.4 + 15i at 38° from c and 2.3 + 13i along b. Depending on the polarisation, the reflectance runs from 43 to 58%, a contrast of 15 points.", "The absorption of a small sphere of it in water has no strong, clear peak between 0.5 and 5 eV, but rises to 88 μm² per μm³ by 5 eV. The sphere's plasmon needs ε₁ near −3.5 and a small ε₂.", "From 1.67 eV to 3.66 eV, ε₁ is negative for one polarisation and positive for another, and that is the widest of several such stretches. But to count as hyperbolic it has to be larger in size than ε₂ in both, and no such range is 0.05 eV wide. Within that stretch it comes nearest at 2.71 eV, where ε is −4.0 + 12i at 11° from a and 3.8 + 12i along b."]}, "run_times": {"this_property": ["r²SCAN single point with independent-particle optics (10 atoms, 225 k-points, 242 bands, k·p interpolation between the k-points): 78 s on 16 vCPUs (AMD EPYC)."]}}